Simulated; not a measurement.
{"formula": "CuHg2GaTe4", "space_group": "I-4", "property": "spin–orbit splittings at the band edges", "method": {"name": "r²SCAN with spin–orbit coupling", "program": "dft", "known_error": "In our tests on 11 semiconductors with no atom heavier than tellurium, r²SCAN's split-off energies were typically 5% under the measured ones (in Carrier and Wei, arXiv:cond-mat/0403409), while its gaps are usually too narrow, and its spin splittings have had only one test against measurement (Sakano et al., arXiv:1205.3005)."}, "notes": ["The bands, and so the gap, were made self-consistent with spin–orbit coupling, with no atom moved.", "The remaining notes are on the crystal's structure and ground state.", "r²SCAN+rVV10 puts Cu's and Ag's filled d levels too high, so such a compound's gap is typically 0.6 to 1.1 eV too narrow, and can close."], "values": {"r²SCAN_gap_without_the_coupling_eV": 0.1, "r²SCAN_gap_with_the_coupling_eV": 0.0}, "structure": {"cell": {"a": 6.289, "c": 12.348}, "sites": [["Cu", "2a", 0, 0, 0], ["Hg", "2b", 0, 0, 0.5], ["Hg", "2c", 0, 0.5, 0.25], ["Ga", "2d", 0, 0.5, 0.75], ["Te", "8g", 0.2179, 0.2454, 0.8784]], "relaxed_in": "r²SCAN+rVV10", "starting_structure": "a calculated one from the Alexandria database"}, "ground_state": {"method": "r²SCAN+rVV10", "program": "dft", "energy_above_hull_meV_per_atom": 0, "magnetic_order": "none"}, "notes_on_the_results": {"notes": ["With the coupling any gap is under 0.05 eV in this functional, so there are no band edges to tell of.", "HSE06 with the coupling keeps a gap, of 0.34 eV."]}, "run_times": {"this_property": ["r²SCAN single point, 2 runs (8 atoms): 8 s (36 k-points) and 31 s (432 k-points) on 4 vCPUs (AMD EPYC).", "r²SCAN single point with band energies (8 atoms, 200 k-points, bands at 144 k-points): 20 s on 16 vCPUs (AMD EPYC).", "r²SCAN single point with band energies, 3 runs (8 atoms, 200 k-points): from 20 s (bands at 8 k-points) to 22 s (bands at 1 k-point) on 4 vCPUs (AMD EPYC), summing to 63 s.", "r²SCAN+SOC single point with band energies (8 atoms, 128 k-points, with a search for the band edges over many further k-points): 59 s on 16 vCPUs (AMD EPYC).", "Together these used 28 vCPU-minutes."]}}